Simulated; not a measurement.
{"formula": "TlAgIrF6", "space_group": "C2", "property": "refractive index and optical absorption", "method": {"name": "r²SCAN by independent particles, moved to HSE06's gap, without excitons, local fields, phonons or spin–orbit coupling", "program": "dft", "known_error": "We have no test on magnets, and in our tests on 54 other crystals with direct gaps over 1.2 eV, it missed the refractive index measured below the gap by 3% on average."}, "notes": ["Spin–orbit coupling, which is left out, may change the gap and this spectrum.", "The onsets share the error of HSE06's gap. In our one test on a magnet of a 4d or 5d metal HSE06's gap was about 2 eV wider than the measured one, and in 44 magnetic insulators of 3d metals it missed by 0.7 eV on average.", "Coordinates of k are in the reciprocal axes of the conventional cell.", "The remaining notes are on the crystal's structure and ground state.", "With spin–orbit coupling a gap in r²SCAN is usually too narrow, so it needn't be nearer the real one than the gap without.", "The magnetic orders were compared without spin–orbit coupling, which is strong on Ir, and can change which is lowest.", "r²SCAN can choose the wrong magnetic order, or give one to a crystal that really has none."], "caution": "Some of these results are doubtful; see the notes after them.", "values": {"refractive_index_at_long_wavelengths": 1.73, "electronic_permittivity": 3.0, "refractive_index_at_589_nm": 2.07, "refractive_index_at_589_nm_by_polarisation": {"nearly perpendicular to the ab plane": 1.64, "at 9° from a": 2.15, "along b": 2.34}, "birefringence_at_long_wavelengths": 0.129, "birefringence_at_589_nm": 0.702, "abbe_number": null, "onset_of_direct_absorption_at_1_per_μm_eV": 2.04, "onset_above_band_gap_eV": 0.08, "onset_of_direct_absorption_at_10_per_μm_eV": 2.07, "direct_absorption_at_589_nm_per_μm": 13, "efficiency_of_an_ideal_solar_cell_0.5_μm_thick_by_direct_absorption_percent": 11.2}, "structure": {"cell": {"a": 6.267, "b": 10.039, "c": 5.319, "beta": 90.91}, "sites": [["Tl", "2a", 0, 0, 0], ["Ag", "2b", 0, 0.692, 0.5], ["Ir", "2b", 0, 0.3415, 0.5], ["F", "4c", 0.1371, 0.4815, 0.6919], ["F", "4c", 0.1454, 0.2064, 0.6956], ["F", "4c", 0.2444, 0.8379, 0.7157]], "relaxed_in": "r²SCAN", "starting_structure": "a calculated one from the Alexandria database"}, "ground_state": {"method": "r²SCAN", "program": "dft", "energy_above_hull_meV_per_atom": 24, "magnetic_order": "ferromagnetic", "kind_of_order_is_decided_in_this_method": false}, "notes_on_the_results": {"notes": ["Every transition is moved up by 1.50 eV, which makes the least direct gap 2.04 eV, as in HSE06. The band gap in HSE06 is 1.96 eV, and without phonons nothing is absorbed between the two.", "The transition across r²SCAN's least direct gap, at a point near k = (0.54, 0.03, 0.09), is forbidden or nearly so: its Kane energy 2|p|²/m is under 0.01 eV. No transition at that point up to 3.0 eV higher has a mean Kane energy of 1 eV. But absorption is strong just above that gap, so the transition across the least direct gap doesn't describe the edge.", "Up to 9 eV, the mean ε₂, smoothed by 0.1 eV, has 6 peaks, of which the lowest in energy and the most prominent are 1.8 at 2.2 eV, 0.73 at 2.9 eV, 0.59 at 4.2 eV and 2.6 at 6.8 eV.", "Light of 589 nm lies above the direct gap, so the index there is the real part of a complex one, which we haven't tested and which can change fast with the wavelength. The mean index doesn't rise from 656 nm to 486, where it is 1.92 and 1.65, so it has no Abbe number.", "Sunlight (AM1.5G) offers 15.4 mA/cm² above the band gap of 1.96 eV, of which a film 500 nm thick on a mirror, with no reflection at its front, absorbs 7.4 by direct transitions. With only the radiative loss of a perfect absorber with that gap, a film's efficiency would be 11.2%. That is as uncertain as the absorption near the edge.", "The shift exceeds the gap that it corrects, so the strength of the absorption near the edge is uncertain. Where that absorption is strong, the index is uncertain too, even at long wavelengths. In a magnet one shift for all transitions is crude, and those within an ion's own shell, which colour many such crystals, are missing. With Tl, spin–orbit coupling could lower the edge by anything from almost nothing to about 1.2 eV, and no value from this spectrum is corrected for that. If p, d or f levels of Tl and Ir form a band edge, spin–orbit coupling mixes them, which can brighten a weak or forbidden transition, though not one that parity forbids.", "The remaining notes are on the crystal's structure and ground state.", "The crystal's relaxation began in space group P312 with 9 atoms in the primitive cell, and didn't keep that symmetry.", "The magnetic order is undecided, since the lowest states are too close to rank with confidence.", "Without a U, the gap in r²SCAN of a compound with moments on an open d shell can be several times too narrow."]}, "run_times": {"this_property": ["HSE06 single point with band energies (9 atoms, 48 k-points, bands at 3 k-points, spin-polarised): 1.9 min on 16 vCPUs (Intel Xeon).", "r²SCAN single point with independent-particle optics (9 atoms, 240 k-points, 120-point k-mesh for the optics, 85 bands, k·p interpolation between the k-points, spin-polarised): 31 s on 16 vCPUs (Intel Xeon).", "r²SCAN single point with independent-particle optics (9 atoms, 240 k-points, 1 k-point for the optics, 18 empty bands, spin-polarised): 43 s on 16 vCPUs (Intel Xeon).", "Together these used 50 vCPU-minutes."]}}